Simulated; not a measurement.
{"formula": "Sc11Ni4In9", "space_group": "Cmmm", "property": "Bader charges", "method": {"name": "r²SCAN, with Bader's analysis of the density", "program": "our DFT code", "known_error": "In our tests on over 100 crystals, our DFT code's and VASP's mean charges of an element differed by 0.01 e in the median, and by about 0.3 e at most, in perchlorates, where our DFT code's match a calculation with all the electrons."}, "notes": ["Sites are numbered by element in the order of the structure's list, and are given only where an element's atoms differ by 0.05 e or more.", "A Bader charge is not an oxidation state: in a salt it's usually smaller, and in an alloy it also counts how the atoms share the space.", "Our own script averages the atoms' charges, and gives any maximum of the density on a bond between two like atoms of a non-metal or metalloid to those atoms.", "Electrons between the atoms, as in an electride, count as an atom's unless the density has a maximum there."], "caution": "The crystal's structure or ground state is in some doubt; see the notes after the results.", "values": {"mean_charges_e": {"Sc": 1.42, "Ni": -1.47, "In": -1.08}, "charges_of_unlike_sites_e": {"Sc1": 1.34, "Sc2": 1.51, "Sc3": 1.31, "Sc4": 1.51, "Sc5": 1.41, "In1": -0.77, "In2": -1.11, "In3": -1.14}, "mean_basin_volumes_Å3": {"Sc": 12.4, "Ni": 20.8, "In": 28.9}}, "structure": {"cell": {"a": 13.797, "b": 20.658, "c": 3.368}, "sites": [["Sc", "2a", 0, 0, 0], ["Sc", "4g", 0.3125, 0, 0], ["Sc", "4i", 0, 0.1578, 0], ["Sc", "4i", 0, 0.3736, 0], ["Sc", "8p", 0.2489, 0.1686, 0], ["Ni", "8q", 0.1504, 0.3989, 0.5], ["In", "2c", 0.5, 0, 0.5], ["In", "8q", 0.1073, 0.2611, 0.5], ["In", "8q", 0.1477, 0.0723, 0.5]], "relaxed_in": "r²SCAN", "starting_structure": "a calculated one from the Alexandria database"}, "ground_state": {"method": "r²SCAN", "program": "our DFT code", "energy_above_hull_meV_per_atom": 2, "magnetic_order": "ferromagnetic", "kind_of_order_is_decided_in_this_method": false}, "notes_on_the_results": {"notes": ["The remaining notes are on the crystal's structure and ground state.", "The magnetic order is undecided, since the lowest states are too close to rank with confidence. DFT often gives a metal weak moments that the real one lacks, so this one's may not be real."]}, "run_times": {"this_property": ["Our DFT code, r²SCAN single point with Bader charges (24 atoms, 192 k-points, spin-polarised): 2.6 min on 16 vCPUs (AMD EPYC)."]}}